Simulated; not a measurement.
{"formula": "ScNbO4", "space_group": "P2/c", "property": "vacancy", "of": {"defect": "Sc vacancy", "charge": 0}, "method": {"name": "r²SCAN supercell, relaxed in a fixed cell", "program": "dft", "known_error": "In 25 pure metals the vacancy's energy was 0.3 eV from the measured one on average and up to 1.1 eV off, and five vacancies other than O's in compounds with a gap were 0.2 to 1.1 eV too low; no alloy or metallic compound was checked, and of magnetic compounds only two oxides, whose O vacancies were 0.3 and 0.9 eV too high."}, "notes": ["It is in a supercell of 96 atoms that repeats every 11.2 Å.", "In the compound the chemical potential of Sc is at most its element's, and wherever it is lower, the vacancy costs less by as much.", "Only the neutral defect was calculated, though in a crystal with a gap a charged one may cost less.", "The remaining notes are on the crystal's structure and ground state.", "In a wide-gap oxide of Ti, V, Nb, Ta, Mo or W, the gap in r²SCAN is typically 0 to 15% below the measured edge of absorption, by our tests."], "caution": "Some of these results are doubtful; see the notes after them.", "structure": {"cell": {"a": 4.821, "b": 5.689, "c": 5.093, "beta": 91.08}, "sites": [["Sc", "2e", 0, 0.1824, 0.25], ["Nb", "2f", 0.5, 0.6838, 0.25], ["O", "4g", 0.236, 0.1144, 0.5928], ["O", "4g", 0.2815, 0.3937, 0.0621]], "relaxed_in": "r²SCAN", "starting_structure": "a calculated one from the Materials Project"}, "values": {"formation_energy_with_its_atom_put_in_its_element_eV": 13.95, "the_same_with_no_atom_moved_eV": 16.45, "element_as": "hcp Sc (space group P6_3/mmc, ferromagnetic in r²SCAN, unlike the real metal; the moments lower that metal by about 40 meV per Sc atom)", "change_of_net_moment_muB": 1.0}, "ground_state": {"method": "r²SCAN", "program": "dft", "energy_above_hull_meV_per_atom": 0, "magnetic_order": "none"}, "notes_on_the_results": {"notes": ["Relaxing moves the nearest atoms: 6 O by between 0.29 Å inwards and 0.18 Å outwards. That counts only the distance from the site, and the whole move is up to 1.13 Å. The distances that shorten by 0.4 Å or more, to under 3.6 Å, are 1 O–O from 3.05 to 1.31 Å, 1 O–Sc from 3.88 to 3.18 Å, 1 Nb–O from 4.09 to 3.14 Å, 1 Nb–O from 3.83 to 3.27 Å, 1 O–O from 3.03 to 2.58 Å, 1 O–O from 4.14 to 3.19 Å and 1 more, which may include new bonds.", "The crystal's gap in r²SCAN is 4.00 eV, and the vacancy leaves 1.0 electrons in it, about 0.6 eV above the valence band, and 1.0 empty states in it, about 1.9 eV above the valence band. Further empty levels lie down to about 0.1 eV under the conduction band, and further filled levels lie up to about 0.2 eV above the valence band.", "Many real oxides, nitrides and halides trap a hole on one or two anions beside a cation's vacancy, and a functional without exact exchange tends to spread it. So such a vacancy's empty levels may lie much deeper in the gap, and nothing here shows that it is a shallow acceptor.", "A learned potential (PET-OMat) gave DFT its first guess. It also pushed the atoms around this vacancy to look for other minima, and the lowest that it reached in that way led DFT to the form that counts. Such a search can miss a still lower one. Four further starting structures for DFT had a new bond between two of the vacancy's anions. Those gave no clearly lower form. Also relaxed: the same site from a starting structure with bonded anions, 0.02 eV higher (its largest move is O's 1.46 Å, its shortest new contact is O–O at 1.32 Å and its highest filled level lies about 0.7 eV above the valence band); the same site from a starting structure with bonded anions, 0.31 eV higher (its largest move is O's 0.80 Å and its shortest new contact is O–O at 1.31 Å); the same site from a starting structure with bonded anions, 0.56 eV higher (its largest move is O's 1.38 Å, its shortest new contact is O–O at 1.32 Å and its highest filled level lies about 0.6 eV above the valence band); the same site from its first guess, 1.45 eV higher."]}, "run_times": {"this_property": ["The learned potential PET-OMat, relaxations of a supercell with a vacancy (95 atoms, 1 defect position): 72 s on 16 vCPUs (Intel Xeon).", "r²SCAN relaxation in a fixed cell, 13 runs (9 k-points): from 47 s (95 atoms, 5 steps) to 3.8 min (95 atoms, spin-polarised, 13 steps) on 16 vCPUs (AMD EPYC), summing to 27 min.", "r²SCAN single point, 16 runs (95 atoms, spin-polarised): from 64 s to 2.3 min (both of those: 9 k-points) on 16 vCPUs (AMD EPYC), summing to 23 min.", "r²SCAN single point, 2 runs (12 atoms): 5 s (128 k-points) and 6 s (72 k-points) on 4 vCPUs.", "Together these used 14 vCPU-hours.", "Its runs, timed or not, include those on the perfect crystal, but not any shared ones behind its element's energy."]}}